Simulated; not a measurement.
{"film": "amorphous In–Ga–Zn oxide (In:Ga:Zn = 3:1:2)", "defect": "one F in place of an O", "series": "F atoms in place of O in amorphous In–Ga–Zn oxide (In:Ga:Zn = 3:1:2), from site to site", "method": "Plane-wave PAW DFT in our DFT code, at the one k-point (¼, ¼, ¼) and at the film's own fixed lattice. r²SCAN found the structures, with the middle of a smooth cutoff at 330 eV in the searches and then at 540 eV. HSE06, DD-PBE0 and HISS are single points at those structures, at 510 eV. DD-PBE0 has 1/ε∞ = 0.26 of exact exchange, by the film's calculated ε∞, and HISS is a double range-separated hybrid. An even number of electrons was relaxed without spin, and then tested for a lower magnetic state in r²SCAN, but not in the hybrids. \"HSE06, relaxed\" is no single point, but has each structure converged again in HSE06. At each charge DFT relaxed starting structures about the site. Where a first round of those gave a form of the wanted sort, with an even number of electrons, a learned potential proposed more. The lowest form of that sort was taken, which needn't be the lowest in the cell. Where hops were searched, it then settled, step by step, into any lower minimum that it reaches with its charge kept, either over less than 0.2 eV or, if that minimum is no hop away, by a way no higher than its lowest hop. The film wasn't annealed about it. At +1 it's the ion F⁻ at the chosen O's site, or within 2.5 Å of it. At −1, r²SCAN searched for a form that traps two further electrons on metals, of which one lies within 4.2 Å of that site or of the ion. Where there is none, or the level (+1/−1) lies over the conduction edge, it's a shallow donor as far as this search shows, and any such trap is at most metastable. Its starts had the ion at or beside its site, so that form and level are for an ion that has had no time to diffuse away. Parting into a neutral vacancy and a distant ion is often lower, and is estimated apart, where both were calculated. That adds the vacancy's formation energy to that of the added ion that is its cell's lowest in r²SCAN, with no interaction or barrier. Charge 0 wasn't searched, since all three traps of one electron that we tested gave it to the band in a larger cell. A formation energy has the Fermi level at the same method's conduction edge, counts F from ½F₂ and O from ½O₂ at rest, and has Kumagai and Oba's correction for a charge's images. A level (q/q′) is the Fermi level at which those charges' lowest forms tie. Unless they say otherwise, levels are counted from the same method's conduction edge in the perfect cell, with its atoms at rest, so a positive one is in the band. The valence edge is that cell's highest filled level, and a level under it means that the holes would rather be in the band. Two charges' forms may lie at different places, and what is calculated from both then includes the energy of that move. The edges are from a 2×2×2 mesh through Γ. Electrons that spread over more than a quarter of the atoms are the band's, and give no value. Atoms' charges and spins, lengths and harmonic wavenumbers are r²SCAN's, the last with all but the defect's own atoms held. A free energy adds the ideal gases, those atoms' modes and an O₂'s spin states, less the chosen O's three modes for each O of the film that those atoms include or replace, and no other change in the film's vibrations or edges. To see whether the glass itself had relaxed, each of r²SCAN's forms was undone and relaxed, which can miss a gain. A form one hop away wasn't, and may include one. It's the end of a hop that was recorded, and others may end lower. In, Ga and Zn count as bonded to O, F or N within 2.65, 2.35 and 2.5 Å, and to Cl within 0.35 more. Two anions are bonded within 2.1 Å, or 2.3 with Cl. A metal's count of O leaves out an added O₂. Its bond to O is broken or made if it passes that length by 0.15 Å on both sides. Coordinates are in Å from the middle of the defect's anions, or from the O that has most of a lone hole, as are a form's distances to the chosen site and to other forms. The film's change leaves out any atom that is added or taken out, with its bonds.", "film's_making": "The film is modelled by 7 cubic, periodic and stoichiometric cells of 168 atoms, with no surface and no hydrogen of their own. A learned potential cooled each from a melt, at 10 K/ps from 1,900 to 700 K, at no pressure. 1 more of this film's cells was dropped for beginning to crystallise. r²SCAN relaxed the cells to zero pressure, though a cube keeps a shear stress of about 1 GPa, and aged them: it put a vacancy (neutral, and +2) or a proton at each O, or a hydride beside each metal atom, relaxed, undid that and relaxed again, and kept any form that was over 0.04 eV lower with no O–O or metal–metal bond. A wider search can still find lower ones. A sputtered or ALD film isn't made so, and its structure may differ.", "known_errors": "At 30 sites of ten such defects in three compositions, r²SCAN's search was repeated with up to twice the starts and other random shakes. Of their 55 forms, 51 kept their energy within 0.05 eV. The other four differed by 0.3 to 0.5 eV (20 to 35% of r²SCAN's mean gap), two each way, so a search can miss a lower form. The two that fell were among the five traps beside F or Cl, so the level (+1/−1) may well be too high, there by 0.15 eV. In cells four times as large, relaxed again in r²SCAN at the lower cutoff and with no new search, 55 formation energies moved by 0.13 eV, and 39 levels by 0.12 (root mean squares; both about 9% of that gap). Those of charged added O, of two holes and of two trapped electrons moved by up to 0.5. At the same structures, 16 r²SCAN levels differed in VASP by 0.04 eV, and 47 formation energies by 0.08 (root mean squares; 3 and 6% of that gap). From each method's conduction edge, 27 two-electron levels of added O, and of N, F or Cl in an O's place, lay on average 0.60 eV higher in r²SCAN than in the RPA with G₀W₀'s edge, and 0.42 higher in HSE06 (20 and 14% of G₀W₀'s gap). DD-PBE0's and HISS's differed from the RPA's by 2 and 4% of it (root mean squares).", "lab_check": "No energy or level of this defect in an amorphous film was compared with a measurement, so those and their trends with composition are unchecked. In crystals, the enthalpies of making ZnF₂ and GaF₃ from their metals' oxides and F₂, with O₂ given off, were compared with measured ones, at 298 K and with r²SCAN's harmonic modes. HSE06's were 2.5% off (0.05 eV for each F; a root mean square), within our bar of 0.2 eV, r²SCAN's and DD-PBE0's 3%, and HISS's 6%. In crystalline In₂O₃ and ZnO, r²SCAN's search found no form that traps further electrons. That agrees with measured films of In₂O₃ and (Mg,Zn)O, in which F is a shallow donor, though most of their F gives no carrier. HSE06's gap of amorphous InGaZnO₄ is 21% under measured ones, and DD-PBE0's and HISS's are 8 to 9% over.", "cell": {"atoms": "In36 Ga12 Zn24 O96", "side_Å": 12.86, "film's_density_g/cm³": 6.19}, "site": "cell 6, site 148 (InZn2), an O that was chosen at random, apart from its cell's others", "that_O_in_the_perfect_film": {"its_metals_(and_how_many_O_each_has)": "Zn at 1.93 Å (4 O), Zn at 1.94 Å (4 O), In at 2.05 Å (6 O)", "Bader_charge_e": -1.28, "electron's_potential_energy_over_the_mean_at_O_eV": 0.22, "atoms_within_3.5_Å_of_it_xyz": "O 0.00 0.00 0.00; Zn -1.59 -0.16 -1.08; Zn -0.71 0.12 1.80; In 1.44 -1.46 0.04; O -1.81 1.74 -1.54; O -1.40 1.94 1.96; In 0.07 2.46 -1.92; O 3.11 0.03 0.39; O 0.88 -2.35 1.94; O -3.21 -0.07 0.08; O 2.05 -1.25 -2.22; O 2.09 1.82 -1.75; O -1.93 -1.36 2.32; O 0.46 -3.15 -1.05; O 2.07 2.20 1.51; O -1.88 -1.55 -2.35; O 0.68 0.07 3.32; Ga 2.91 1.84 -0.11; Zn -0.84 -2.98 1.62"}, "cell's_gap_eV": {"r²SCAN": 1.11, "HSE06": 2.2, "DD-PBE0": 2.98, "HISS": 3.09, "HSE06, relaxed": 2.25}, "calculated_static_permittivity_in_the_correction": 13.9, "charges": [{"charge": "+1", "starting_structures": "26", "it_is": "a fluoride ion", "its_anions": [{"atom": "F", "its_metals_(and_how_many_O_each_has)": "Zn at 2.09 Å (3 O), Zn at 2.13 Å (3 O), In at 2.16 Å (5 O)", "Bader_charge_e": -0.79}], "from_the_chosen_site_Å": 0.1, "film's_change": {"furthest_move": "Zn by 0.27 Å"}, "atoms_within_3.5_Å_xyz": "F 0.00 0.00 0.00; Zn -0.71 0.18 1.96; Zn -1.71 -0.03 -1.26; In 1.59 -1.46 0.03; O -1.71 1.84 -1.56; O 0.90 -2.15 1.89; O -1.32 2.00 1.93; O -3.11 0.02 0.10; O 3.15 0.07 0.36; O -1.87 -1.32 2.31; O 0.55 -3.05 -1.03; O 2.12 -1.18 -2.19; In 0.15 2.61 -1.98; O 2.11 1.86 -1.73; O -1.82 -1.53 -2.36; O 2.07 2.20 1.48; Zn -0.77 -2.92 1.60; O 0.75 0.15 3.34", "its_own_atoms'_wavenumbers_cm⁻¹": [359, 265, 187], "formation_energy_eV": {"r²SCAN": -1.18, "HSE06": -1.05, "DD-PBE0": -0.72, "HISS": -0.76, "HSE06, relaxed": -1.01}, "of_which_the_images'_correction_in_r²SCAN_eV": 0.12, "to_add_for_a_free_energy_eV": {"against": "1 bar of F₂ and 0.2 bar of O₂", "100 °C": -0.07, "250 °C": -0.1, "400 °C": -0.13}}, {"charge": "−1", "starting_structures": "39, of which 32 shared their charge with a band, or had no bond to hold it", "it_is": "a fluoride ion, with two electrons trapped near it", "its_anions": [{"atom": "F", "its_metals_(and_how_many_O_each_has)": "Zn at 2.06 Å (3 O), In at 2.23 Å (5 O), Zn at 2.47 Å (3 O), In at 2.53 Å (5 O)", "Bader_charge_e": -0.82}], "trapped_electrons": {"of_the_highest_filled_level": "In with 5 O has 20% (and gains 0.62 e), Zn with 3 O has 12% (and gains 0.22 e)", "closest_of_those_metals": "In–Zn at 2.81 Å, against 3.19 in the perfect film"}, "from_the_chosen_site_Å": 0.88, "film's_change": {"furthest_move": "O by 0.48 Å", "bonds_made": "1 Zn–O"}, "atoms_within_3.5_Å_xyz": "F 0.00 0.00 0.00; Zn -1.81 -0.69 -0.71; In 0.00 1.78 -1.34; Zn -0.67 -0.68 2.27; In 1.19 -2.11 0.73; O -1.98 1.19 -1.07; O 2.10 1.23 -1.27; O 0.24 0.09 -2.93; O -1.41 1.14 2.45; Ga 2.89 1.15 0.40; Ga 1.98 -0.23 -2.43; O 1.90 -1.91 -1.67; O -0.23 3.17 0.30; O 2.01 1.52 2.03; O 3.07 -0.63 0.93; O -3.24 -0.76 0.62; O -1.95 -2.23 -1.77; Zn -3.08 1.22 1.09", "its_own_atoms'_wavenumbers_cm⁻¹": [308, 260, 130], "trapped_electrons'_Kohn–Sham_level_from_the_conduction_edge_eV": {"r²SCAN": 0.25, "HSE06": -0.1, "DD-PBE0": -0.76, "HISS": -0.39, "HSE06, relaxed": -0.46}, "formation_energy_eV": {"r²SCAN": 0.87, "HSE06": 0.82, "DD-PBE0": 0.52, "HISS": 0.81, "HSE06, relaxed": 0.74}, "of_which_the_images'_correction_in_r²SCAN_eV": 0.07, "to_add_for_a_free_energy_eV": {"against": "1 bar of F₂ and 0.2 bar of O₂", "100 °C": -0.09}}], "between_the_charges'_forms_in_r²SCAN_Å": {"+1 and −1": 1.0}, "levels_from_the_conduction_edge_eV": {"(+1/−1)": {"r²SCAN": 1.03, "HSE06": 0.93, "DD-PBE0": 0.62, "HISS": 0.78, "HSE06, relaxed": 0.88}}, "stablest_of_these_charges_at_the_conduction_edge,_before_any_hop": {"r²SCAN": "+1", "HSE06": "+1", "DD-PBE0": "+1", "HISS": "+1", "HSE06, relaxed": "+1"}, "those_methods_agree_on_it": true, "formation_energy_of_this_site's_bare_vacancy,_before_any_settling_elsewhere,_by_charge_eV": {"+2": {"r²SCAN": 3.45, "HSE06": 3.51, "DD-PBE0": 4.21, "HISS": 4.58, "HSE06, relaxed": 3.56}, "0": {"r²SCAN": 3.48, "HSE06": 3.3, "DD-PBE0": 3.33, "HISS": 3.75, "HSE06, relaxed": 3.29}}, "energy_of_filling_it_from_½F₂,_with_electrons_at_the_conduction_edge_eV": {"from charge 0 to +1": {"r²SCAN": -4.67, "HSE06": -4.35, "DD-PBE0": -4.05, "HISS": -4.5, "HSE06, relaxed": -4.3}, "from charge +2 to +1": {"r²SCAN": -4.63, "HSE06": -4.56, "DD-PBE0": -4.93, "HISS": -5.34, "HSE06, relaxed": -4.57}}, "if_it_parts_into_that_vacancy_and_a_distant_ion": {"added_ions_compared_in_this_cell": 2, "formation_energy_of_the_lowest_at_−1_eV": {"r²SCAN": -2.96, "HSE06": -2.9, "DD-PBE0": -3.27, "HISS": -3.55, "HSE06, relaxed": -2.94}, "its_sum_with_the_neutral_vacancy's_eV": {"r²SCAN": 0.52, "HSE06": 0.39, "DD-PBE0": 0.06, "HISS": 0.2, "HSE06, relaxed": 0.35}, "that_sum_over_the_searched_form_at_−1_eV": {"r²SCAN": -0.35, "HSE06": -0.43, "DD-PBE0": -0.47, "HISS": -0.62, "HSE06, relaxed": -0.39}, "level_(+1/−1)_with_that_sum,_from_the_conduction_edge_eV": {"r²SCAN": 0.85, "HSE06": 0.72, "DD-PBE0": 0.39, "HISS": 0.48, "HSE06, relaxed": 0.68}}, "notes": ["At charge −1, in r²SCAN and HSE06, the highest filled level lies over the conduction edge or within 0.3 eV of it, so in a larger cell the band may take its electrons.", "In r²SCAN, HSE06, DD-PBE0, HISS and relaxed HSE06 it's a shallow donor here, unless the ion can leave its site behind, and this form at −1 is at most metastable."], "note_on_the_runs": "A run of rough relaxations has up to four, with the time of all and the steps of the longest.", "run_times": ["rough r²SCAN relaxations of a search, in our DFT code, 22 runs (168 atoms): 85 to 1,588 s each on 4 vCPUs (AMD EPYC, Intel Xeon).", "relaxations with a learned potential, and not DFT (168 atoms): 5 s on one shared H100.", "r²SCAN relaxation and single point, in our DFT code, 3 runs (168 atoms): 220 to 662 s each on 8 vCPUs (AMD EPYC, Intel Xeon).", "single points in HSE06, DD-PBE0, HISS, with the search for lower states, in our DFT code, 2 runs (168 atoms): 42 to 46 s each on one H100.", "HSE06 relaxation and single point, in our DFT code, 2 runs (168 atoms): 26 to 29 s each on one H100.", "r²SCAN force constants by finite differences, in our DFT code, 3 runs (168 atoms): 245 to 746 s each on 8 vCPUs (AMD EPYC, Intel Xeon).", "the molecule F₂ in each method, with its modes, in our DFT code (2 atoms): 148 s on 8 vCPUs (AMD EPYC).", "the molecule O₂ in each method, in our DFT code (2 atoms): 46 s on one H200.", "rough r²SCAN relaxations of a search, in our DFT code (168 atoms): 51 s on 8 vCPUs (AMD EPYC).", "single points in HSE06, DD-PBE0, HISS, with the search for lower states, in our DFT code (168 atoms): 40 s on one H200.", "HSE06 relaxation and single point, in our DFT code (168 atoms): 32 s on one H200.", "single points in r²SCAN, HSE06, DD-PBE0, HISS, with the search for lower states, in our DFT code (168 atoms): 137 s on one H200.", "single points in HSE06, with the search for lower states, in our DFT code (168 atoms): 41 s on one H200."]}